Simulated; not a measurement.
{"formula": "Cr2Ni9Ga", "space_group": "P4/mmm", "property": "optical response and colour of a metal", "method": {"name": "r²SCAN", "program": "dft", "known_error": "In our tests on 21 metals, its reflectance near 633 nm missed the measured one by 4 percentage points in the median, but by 19 to 28 in copper, TiN and AuAl₂, and in an earlier test by 38 in VN."}, "notes": ["The spectrum is that of independent particles, without local fields or spin–orbit coupling. The free electrons' damping isn't calculated, but taken as 0.1 eV. The transitions between bands are smeared by 0.1 eV, and their lifetimes, which would smooth peaks and dips, are left out.", "A reflectance is a flat surface's at normal incidence, and the colour is that of its mirror reflection in daylight. They and ε are means over polarisations. The film is free-standing and has that mean ε, and the sunlight is AM1.5G. The sphere is far smaller than the wavelength, and a value for a range is a mean over photon energy.", "These are the figures of the magnetic order that is given, and can change much with that order. The plasma energy and colour can be far off if the moments are false.", "The lowest plasmon is taken as the first energy at which ε₁ rises through zero with an ε₂ under 2, or under 5 if that zero is sharp. The strongest peak of energy loss can lie far higher. Over 8 eV ε₁ often grazes zero, so the plasmon can be many eV wide, and another zero could have counted. Its energy hasn't been tested against measurement.", "The remaining notes are on the crystal's structure and ground state.", "r²SCAN puts the magnetic metals Cr, Fe and Co too low in energy beside many of their compounds, so one that has been made can seem unstable, most of all where that element is among its competing phases.", "r²SCAN can give a metal moments that are too large, or that the real one lacks, and can choose the wrong order."], "values": {"unscreened_plasma_energy_of_free_electrons_eV": 3.01, "least_unscreened_plasma_energy_over_polarisations_eV": 2.41, "polarisation_of_plasmon_and_onset": "across c", "lowest_plasmon_eV": 12.62, "interband_onset_eV": null, "reflectance_percent": {"450 nm": 63, "550 nm": 68, "633 nm": 70, "650 nm": 70}, "permittivity_at_633_nm": {"ε1": -14, "ε2": 34}, "interband_ε2": {"0.5 eV": 88, "0.75 eV": 64, "1 eV": 52, "1.25 eV": 50, "1.5 eV": 49, "2 eV": 32, "3 eV": 16, "5 eV": 6.0}, "plasmonic_quality_−ε1/ε2_at_633_nm": 0.41, "colour_CIELAB": {"L*": 86, "a*": -1, "b*": 4, "C*": 4}, "sunlight_absorbed_by_an_opaque_piece_percent": 32, "daylight_through_a_10_nm_film_percent": 14, "width_of_hyperbolic_range_eV": 0.0, "absorption_of_a_small_sphere_in_water_um2_per_um3": {"400 to 700 nm": 11, "700 to 1350 nm": 2.9}, "mean_interband_ε2_from_800_to_2500_nm": 58}, "structure": {"cell": {"a": 3.524, "c": 10.62}, "sites": [["Cr", "2g", 0, 0, 0.3329], ["Ni", "1c", 0.5, 0.5, 0], ["Ni", "2e", 0, 0.5, 0.5], ["Ni", "2h", 0.5, 0.5, 0.3324], ["Ni", "4i", 0, 0.5, 0.1674], ["Ga", "1a", 0, 0, 0]], "relaxed_in": "r²SCAN", "starting_structure": "a calculated one from the Alexandria database"}, "ground_state": {"method": "r²SCAN", "program": "dft", "energy_above_hull_meV_per_atom": 15, "magnetic_order": "ferrimagnetic"}, "notes_on_the_results": {"notes": ["The free electrons' plasma energy is 3.01 eV (3.3 across c and 2.4 along c). The plasmon is given for light polarised across c, where the crystal conducts best. That polarisation's ε₁ first rises through zero at 0.82 eV, but with an ε₂ of 55 that is too damped to count as a plasmon. The lowest zero that is sharp, or has little loss, is the plasmon at 12.62 eV.", "Up to 8 eV, the mean ε₂ of the transitions between bands has a local peak of 7.1 at 5.9 eV. For light polarised across c, the ε₂ of the transitions between bands is already over 1 at 0.3 eV, the lowest energy that is looked at, so no onset is given. A clear window, in which it stays under 1 just above the plasmon, is looked for only where the plasmon lies under 5 eV.", "At 633 nm, depending on the polarisation, it reflects 68% across c and 72% along c, a contrast of 4 points.", "The absorption of a small sphere of it in water has no strong, clear peak between 0.5 and 5 eV, but rises to 86 μm² per μm³ by 5 eV. The sphere's plasmon needs ε₁ near −3.5 and a small ε₂.", "From 0.34 eV to 0.64 eV, ε₁ is negative for one polarisation and positive for another, and that is the widest of several such stretches. But to count as hyperbolic it has to be larger in size than ε₂ in both, and no such range is 0.05 eV wide. Within that stretch it comes nearest at 0.48 eV, where ε is −33 + 91i across c and 17 + 112i along c."]}, "run_times": {"this_property": ["r²SCAN single point with independent-particle optics (12 atoms, 800 k-points, 400-point k-mesh for the optics, 205 bands, k·p interpolation between the k-points, spin-polarised): 1.7 min on 16 vCPUs (AMD EPYC)."]}}